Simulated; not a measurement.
{"formula": "MgTa2N4", "space_group": "Cmcm", "property": "Seebeck coefficient against doping and temperature", "of": {"carriers": "holes"}, "method": {"name": "Boltzmann equation at a constant relaxation time, on r²SCAN's bands with spin–orbit coupling", "program": "The DFT code and BoltzTraP2 26.3.1", "known_error": "In our tests on 18 doped crystals with gaps under 1 eV in r²SCAN, it missed 76 measured coefficients by 24 μV/K in the median, and nine in ten by under 100. Our checks add no k-points between the lines that a note describes, so a value can occasionally be off by several times what they show, above all where many bands cross near an edge, as in a supercell."}, "notes": ["Each mass is that of one parabolic band with as many holes and the same conductivity or Seebeck coefficient. Those are of the holes alone, and count the undoped crystal's own among them.", "The values without an axis are for grains of all orientations side by side.", "While one sign of carrier conducts, the coefficient depends on how the relaxation time changes with energy, and not on its length. The second set of values has scattering in proportion to the density of states, which in doped crystals missed measurements by more, nearly always falling short, and sometimes had the wrong sign.", "Doping only moves the Fermi level in the static crystal's bands, which is crude at 10²¹ per cm³. Phonon drag and polarons are left out, and whether the crystal can be so doped or so heated isn't calculated."], "caution": "Some of these results are doubtful; see the notes after them.", "values": {"net_doping_per_cm3": [1e+18, 1e+19, 1e+20, 1e+21], "seebeck_coefficient_microvolt_per_K": {"300 K": [392, 204, 73, 64], "600 K": [515, 323, 171, 109], "900 K": [282, 427, 262, 150]}, "seebeck_coefficient_with_scattering_by_density_of_states_microvolt_per_K": {"300 K": [337, 151, 15, 5], "600 K": [428, 234, 61, -15], "900 K": [306, 301, 120, 0]}, "seebeck_coefficient_by_axis_microvolt_per_K": {"a": {"300 K": [392, 203, 66, 50], "600 K": [500, 308, 147, 106], "900 K": [116, 401, 242, 162]}, "b": {"300 K": [393, 205, 78, 80], "600 K": [529, 338, 192, 120], "900 K": [380, 450, 281, 151]}, "c": {"300 K": [392, 204, 78, 56], "600 K": [522, 330, 180, 99], "900 K": [458, 434, 262, 136]}}, "conductivity_over_relaxation_time_1e18_per_ohm_m_s": {"300 K": [0.057, 0.55, 4.3, 22], "600 K": [0.044, 0.43, 3.5, 21], "900 K": [0.056, 0.31, 2.7, 19]}, "conductivity_over_relaxation_time_by_axis_1e18_per_ohm_m_s": {"a": {"300 K": [0.074, 0.71, 5.4, 16], "600 K": [0.054, 0.53, 4.1, 17], "900 K": [0.075, 0.35, 3.0, 18]}, "b": {"300 K": [0.049, 0.47, 3.8, 27], "600 K": [0.039, 0.38, 3.3, 25], "900 K": [0.05, 0.3, 2.8, 22]}, "c": {"300 K": [0.048, 0.47, 3.6, 23], "600 K": [0.038, 0.37, 3.1, 20], "900 K": [0.043, 0.27, 2.5, 17]}}, "undoped_seebeck_coefficient_microvolt_per_K": {"600 K": 27, "900 K": -57}, "undoped_seebeck_coefficient_with_scattering_by_density_of_states_microvolt_per_K": {"600 K": 322, "900 K": 87}, "undoped_seebeck_coefficient_by_axis_microvolt_per_K": {"a": {"600 K": -179, "900 K": -237}, "b": {"600 K": 209, "900 K": 72}, "c": {"600 K": 316, "900 K": 245}}, "undoped_conductivity_over_relaxation_time_1e18_per_ohm_m_s": {"600 K": 0.0021, "900 K": 0.048}, "undoped_conductivity_over_relaxation_time_by_axis_1e18_per_ohm_m_s": {"a": {"600 K": 0.0033, "900 K": 0.077}, "b": {"600 K": 0.0016, "900 K": 0.039}, "c": {"600 K": 0.0014, "900 K": 0.029}}, "undoped_carriers_of_each_sign_per_cm3": {"600 K": 2.5e+16, "900 K": 7.1e+17}, "fermi_level_below_the_valence_band_top_eV": {"300 K": [-0.05, 0.02, 0.14, 0.32], "600 K": [-0.17, -0.05, 0.1, 0.3], "900 K": [-0.32, -0.16, 0.03, 0.26]}, "conductivity_mass_in_electron_masses": {"300 K": [0.5, 0.51, 0.66, 1.3], "600 K": [0.64, 0.66, 0.8, 1.4], "900 K": [0.91, 0.92, 1.0, 1.5]}, "seebeck_mass_in_electron_masses": {"300 K": [0.45, 0.46, 0.54, 2.2], "600 K": [0.6, 0.61, 0.8, 2.0], "900 K": [0.97, 0.98, 1.2, 2.0]}, "highest_power_factor_over_relaxation_time_1e10_W_per_m_K2_s": {"300 K": 9.1, "600 K": 25, "900 K": 43}, "doping_at_that_power_factor_per_cm3": {"300 K": 1e+21, "600 K": 1e+21, "900 K": 1e+21}, "seebeck_coefficient_at_that_power_factor_microvolt_per_K": {"300 K": 64, "600 K": 109, "900 K": 150}, "with_a_coefficient_of_at_least_100_microvolt_per_K": {"highest_power_factor_over_relaxation_time_1e10_W_per_m_K2_s": {"300 K": 2.5}, "doping_at_that_power_factor_per_cm3": {"300 K": 3e+19}, "seebeck_coefficient_at_that_power_factor_microvolt_per_K": {"300 K": 137}}, "gap_of_these_bands_eV": 0.78}, "structure": {"cell": {"a": 3.017, "b": 9.892, "c": 10.418}, "sites": [["Mg", "4c", 0, 0.1127, 0.25], ["Ta", "8f", 0, 0.3682, 0.0811], ["N", "4a", 0, 0, 0], ["N", "4c", 0, 0.4583, 0.25], ["N", "8f", 0, 0.2631, 0.6142]], "relaxed_in": "r²SCAN", "starting_structure": "a calculated one from the Alexandria database"}, "ground_state": {"method": "r²SCAN", "program": "dft", "energy_above_hull_meV_per_atom": 89, "magnetic_order": "none"}, "notes_on_the_results": {"notes": ["The undoped crystal's own electrons and holes change the coefficient by 10 μV/K or more up to 10¹⁸ per cm³ at 900 K, and the second set's often at heavier doping and lower temperature too. Those values hang on the gap, and on giving electrons and holes the same relaxation time. r²SCAN usually makes a gap too narrow. HSE06 gives these bands a gap of 1.29 eV.", "The bands have a gap of 0.78 eV, against a gap of 0.78 eV without spin–orbit coupling.", "Within 0.3 eV of their top, the valence bands have maxima at Γ (one valley), at a point near k = (0.17, 0.01, 0) (2 valleys, 0.22 eV lower) and at a point near k = (0.06, 0, 0) (2 valleys, 0.27 eV lower). Here k is in the reciprocal axes of the conventional cell. Valleys with a barrier of under 15 meV between them count as one. Where two bands cross, the interpolation can make the crossing look like a valley.", "The sums count the calculated bands' states within 1.2 eV of the band edges, with BoltzTraP2's limit on the Fermi function's argument (fd._FD_XMAX) set to 60. For the second set, our script finds the mean squared velocity at each energy in bins of 0.005 meV, on up to eight randomly shifted k-meshes.", "BoltzTraP2 interpolated the bands from 426 k-points that symmetry leaves distinct, and misses further points near the edges by about 1 meV. The crystal's lattice planes lie up to 10.4 Å apart, so each k-point near a band edge was put on a line of 12 across the zone, at right angles to those planes. As a check, the sums were repeated with lines of half as many, and with a Fourier series that is smoother from one line to the next, each time with other random shifts. That changes the given tables of Seebeck coefficients and conductivities by 3% or less, with a coefficient's size taken as at least 86 μV/K and at most 500.", "The undoped values hang on the gap, and the coefficient above all on the assumption that electrons and holes have the same relaxation time. At 900 K the two sets disagree even in its sign, so the bands alone don't settle it. At 600 K they hold only for a perfect crystal, since a real one's defects can outnumber so few carriers. At 300 K so few carriers cross the gap that they aren't given.", "The highest power factor is sought among the dopings of 10¹⁷ to 10²¹ per cm³ that give the coefficient the carriers' own sign, and leave the Fermi level within 0.5 eV of the gap. At 300, 600 and 900 K it is still rising at one of those limits. At 300 K its coefficient is under 100 μV/K in size, so the carriers' own conduction of heat would leave a poor thermoelectric.", "The remaining notes are on the crystal's structure and ground state.", "At its size, the gap in r²SCAN is typically 20 to 40% too narrow, by our tests, and can be under half the real one."]}, "run_times": {"this_property": ["r²SCAN+SOC single point with band energies, 3 runs (14 atoms, 180 k-points): from 9 s (bands at 54 k-points) to 15 s (bands at 96 k-points) on 16 vCPUs (AMD EPYC), summing to 38 s.", "r²SCAN+SOC single point with band energies (14 atoms, 180 k-points, bands at 227 k-points): 35 s on 16 vCPUs (Intel Xeon).", "BoltzTraP2, band interpolation and Boltzmann transport, 3 runs (14 atoms, 9 bands): from 12 s (326 irreducible k-points) to 16 s (426 irreducible k-points) on 4 vCPUs (Intel Xeon), summing to 41 s.", "BoltzTraP2, band interpolation and search for valleys (14 atoms, 9 bands, 205 irreducible k-points): 4 s on 4 vCPUs (AMD EPYC).", "Together these used 22 vCPU-minutes."]}}